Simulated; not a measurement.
{"material": "amorphous Zr₅₁Hf₂₉Lu₁₂Ti₈ oxide", "nominal_atomic_percent": {"Hf": 9.86, "Lu": 4.08, "O": 65.99, "Ti": 2.72, "Zr": 17.35}, "how_its_cells_were_made": "The learned potential PET-MAD-S 1.6 cooled 6 melts of about 101 atoms (starting temperature 4000 to 4500 K) at 88 to 260 K/ps, with its pressure corrected to DFT's, to 45% of their starting temperature, and then to 300 K in a few ps. VASP, in r²SCAN+rVV10 without spin, then relaxed each glass's atoms and volume at 0 K. Springs kept the hot anions from pairing. So fast a quench leaves more disorder than a real glass has, and the composition may really crystallise or unmix.", "cell": "Number 2 of 6. One cell's values scatter about the glass's.", "atoms_in_the_cell": {"Hf": 10, "Lu": 4, "O": 68, "Ti": 3, "Zr": 18}, "structure": {"method": "A learned potential's quench, last relaxed in r²SCAN+rVV10 by our DFT code.", "cubic_cell_side_angstrom": 10.843, "positions_angstrom": {"Hf": [[3.1, 9.67, 8.11], [3.14, 7.35, 5.27], [3.95, 3.4, 5.85], [5.88, 8.0, 7.44], [7.18, 2.0, 9.64], [3.44, 8.03, 2.01], [5.06, 4.43, 8.72], [8.86, 1.28, 6.35], [2.2, 2.06, 8.82], [6.38, 6.86, 1.11]], "Lu": [[9.98, 3.66, 8.82], [9.1, 8.96, 2.51], [5.96, 8.99, 4.2], [0.99, 9.31, 0.16]], "O": [[4.6, 7.27, 0.37], [9.8, 9.94, 4.43], [8.14, 0.29, 10.71], [7.04, 9.2, 6.11], [7.33, 8.65, 1.25], [5.67, 4.5, 6.42], [3.83, 0.68, 8.82], [5.15, 7.3, 5.61], [10.77, 4.26, 4.13], [2.08, 6.3, 6.54], [8.97, 1.62, 8.36], [3.79, 5.26, 4.62], [4.85, 9.78, 1.43], [1.44, 10.58, 4.35], [7.87, 6.25, 0.03], [6.04, 4.93, 1.99], [1.54, 7.88, 9.03], [6.89, 0.23, 8.45], [3.47, 5.42, 9.57], [2.38, 9.76, 1.84], [10.49, 5.11, 6.93], [3.12, 9.36, 10.15], [4.88, 9.86, 7.18], [6.07, 6.17, 8.5], [9.45, 10.23, 6.96], [6.88, 1.28, 5.99], [8.81, 2.83, 10.57], [5.97, 3.75, 10.39], [5.89, 2.54, 8.15], [10.3, 10.67, 1.75], [7.67, 4.69, 4.35], [8.03, 4.51, 8.44], [10.26, 2.4, 1.95], [3.8, 1.44, 1.85], [1.64, 1.76, 2.98], [2.38, 8.99, 6.32], [5.36, 7.2, 2.92], [10.79, 1.45, 5.6], [4.17, 1.47, 6.11], [9.58, 8.01, 8.42], [3.36, 3.96, 2.19], [3.42, 3.46, 7.81], [5.3, 3.2, 4.08], [3.7, 8.92, 3.91], [9.12, 3.27, 6.32], [9.39, 5.48, 1.97], [2.03, 3.54, 5.22], [0.64, 2.78, 10.17], [3.38, 2.68, 10.55], [10.37, 10.36, 9.84], [7.39, 10.49, 3.12], [10.83, 8.09, 6.09], [7.17, 8.45, 8.99], [5.64, 1.12, 10.79], [10.38, 5.74, 9.58], [7.92, 6.72, 6.7], [2.25, 6.83, 3.4], [8.71, 1.88, 4.07], [10.37, 7.98, 1.09], [1.54, 0.21, 7.77], [1.07, 4.62, 1.6], [5.1, 0.21, 3.99], [8.02, 7.82, 3.98], [1.68, 0.75, 0.06], [0.83, 2.91, 7.6], [2.02, 7.22, 0.67], [6.71, 2.03, 1.99], [4.05, 7.8, 8.3]], "Ti": [[5.48, 0.84, 7.33], [3.19, 7.13, 9.86], [0.25, 3.56, 5.99]], "Zr": [[6.67, 10.65, 1.25], [6.59, 1.55, 3.97], [2.01, 4.79, 3.48], [10.06, 1.25, 0.16], [5.71, 5.31, 3.95], [9.18, 3.89, 3.01], [1.89, 2.72, 1.16], [8.81, 8.42, 5.69], [3.74, 0.28, 0.12], [7.7, 4.75, 6.47], [8.66, 9.93, 8.86], [10.64, 0.92, 3.48], [5.09, 3.1, 1.26], [8.19, 6.56, 9.02], [3.15, 0.12, 3.36], [10.81, 6.1, 0.69], [0.66, 10.14, 6.1], [0.47, 6.86, 7.63]]}}, "density": {"method": "The volume that VASP's r²SCAN+rVV10 gave after the learned potential's quench.", "known_error": "It was 4% from the measured density (root mean square) in 45 oxide glasses and dense films.", "g_per_cm3": 6.98}, "thermal_conductivity": {"method": "Calculated by the harmonic theory of Allen and Feldman, in r²SCAN+rVV10 without spin, by our plane-wave PAW DFT code. That relaxed the cell's atoms again at its volume, to 0.003 eV/Å, and found its force constants by perturbation theory, at 500 eV and Γ. They were interpolated to 4×4×4 wavevectors, with the long-ranged forces of the Born charges. A mode's diffusivity sums its couplings to the others by the heat flux, and we gave that sum's delta function a Gaussian's standard deviation of 1.1 meV, which is four spacings of the lower half of the modes. The modes have Bose–Einstein statistics, and the structure is frozen at every temperature. Anharmonicity, the long free paths of sound waves, any electrons' heat and a film's interfaces are left out.", "known_error": "It usually reads low, and it failed its check on films. For about 55 bulk oxide glasses at room temperature, it gave a median 0.8 of the measured value, and 0.65 to 1.1 for eight in ten. About a quarter of those were measured as diffusivities, which we multiplied by our own heat capacities. For 19 oxide and nitride films the median was 0.8 too, but that range was 0.5 to 1.6, and it predicted the changes between one laboratory's films no better than assuming none. In–Zn and In–Ga–Zn oxides read 0.45 to 0.75, and no oxide of Hf or Zr could be checked. Other temperatures are nearly unchecked, and the cold values can be much lower still, as Si₃N₄'s was at 100 K.", "at_300_k_w_per_m_k": 0.897, "along_x_y_and_z_at_300_k_w_per_m_k": [0.919, 0.866, 0.905], "by_temperature_w_per_m_k": {"100 K": 0.433, "150 K": 0.61, "200 K": 0.739, "250 K": 0.832, "300 K": 0.897, "400 K": 0.977, "500 K": 1.02, "600 K": 1.05}}, "dielectric_response": {"method": "Perturbation theory in r²SCAN+rVV10 by our DFT code, on a shifted 2×2×2 mesh, with the ions' part from the harmonic modes at Γ. One soft mode can dominate that part in a cell.", "known_error": "These weren't themselves checked against measurements. In 356 oxide cells both constants were a median 2% above those of a method in VASP, whose static constant erred by about 25% against measured oxides. That one was 1.6 to 1.8 times too high for five of nine films with much La or Zr, and only 0.4 to 0.6 of the four highest measured constants, those of Nb₂O₅, SrTa₂O₆, LaLuO₃ and a bismuth borate.", "electronic_dielectric_constant": 4.63, "static_dielectric_constant": 22.2, "mean_born_charges_e": {"Hf": 5.01, "Lu": 3.77, "O": -2.54, "Ti": 5.3, "Zr": 5.08}}, "notes_on_the_results": {"remarks": ["1 of the 6 melts showed Bragg peaks at first, and ended amorphous only when cooled again, faster."]}, "run_times": ["r²SCAN+rVV10 relaxation, perturbation theory with a field and Allen–Feldman sums in our DFT code (103 atoms): 744 s on 16 vCPUs (AMD EPYC)."]}